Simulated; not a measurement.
{"formula": "Ca3PtSn5", "space_group": "P-62m", "property": "orbital make-up of the electronic states", "method": {"name": "r²SCAN, with Löwdin's projections of the states", "program": "our DFT code", "known_error": "In our tests on 61 crystals, our DFT code and VASP agreed within 0.05 eV on a centre and 1 point on a share nine times in ten, but another choice of orbitals often changes a share by 10 to 60% of itself, and typically moves a centre by 0.1 eV, or by 0.3 for an early metal's d and 0.7 for a metal's p."}, "notes": ["Our DFT code projects the states on free atoms' orbitals, made orthogonal by Löwdin's method, and our own script averages over energy, so counts and shares are approximate.", "A shell's centre is the mean energy of the middle 80% of its filled states, over all its element's atoms, and its marks are the means around their 10% and 90% points. Its count includes its share of the bonds, so a formally empty shell has one too.", "Energies are from the Fermi level, and states are counted down to −12 eV, or −17 for Sn 5s and Sn 5p. A shell may have gaps between its marks, so its centre is a mean and needn't be a level. Weight in a distant band can pull a mark far out, and the centre too.", "Densities of states are of both spins, and are converged to about 5%, except beside narrow peaks and in dips. Those at the Fermi level are averaged over about 0.1 eV, so beside a steep edge they take in its tail.", "The rest of the states lies in shells that aren't named, such as most elements' outer s, or in no orbital, as between the atoms. Most metals' empty p shells aren't projected on, so their neighbours' counts and shares take in part of that weight.", "The empty d shell of Ca is projected on for the shares, and not for the counts.", "The d shell of Ca is wide enough to take in part of the neighbours' states, so its weight at the Fermi level can be too high.", "These states are calculated without spin–orbit coupling, which would split Pt 5d and Sn 5p."], "values": {"filled_shells": {"Pt 5d": {"electrons_per_atom": 9.2, "centre_eV": -3.59, "lower_mark_eV": -4.8, "upper_mark_eV": -2.2}, "Sn 5s": {"electrons_per_atom": 1.6, "centre_eV": -7.42, "lower_mark_eV": -9.9, "upper_mark_eV": -2.2}, "Sn 5p": {"electrons_per_atom": 3.1, "centre_eV": -2.93, "lower_mark_eV": -6.9, "upper_mark_eV": -0.8}}, "states_at_the_fermi_level_per_eV_per_atom": 0.37, "mean_states_per_eV_per_atom_in_ranges_from_the_fermi_level": {"−1.5 to 0 eV": 0.4, "−0.3 to 0 eV": 0.34, "0 to 0.3 eV": 0.42, "0 to 1.5 eV": 0.47}, "shares_at_the_fermi_level_percent": {"Sn 5p": 46, "Ca 3d": 21, "Sn 5s": 15, "Pt 5d": 11, "the rest": 8}, "states_at_the_fermi_level_per_eV_per_atom_of_its_element": {"Ca 3d": 0.23, "Pt 5d": 0.37, "Sn 5s": 0.099, "Sn 5p": 0.31}}, "structure": {"cell": {"a": 7.788, "c": 4.475}, "sites": [["Ca", "3f", 0.3927, 0, 0], ["Pt", "1a", 0, 0, 0], ["Sn", "2d", "1/3", "2/3", 0.5], ["Sn", "3g", 0.7656, 0, 0.5]], "relaxed_in": "r²SCAN", "starting_structure": "a calculated one from the Alexandria database"}, "ground_state": {"method": "r²SCAN", "program": "our DFT code", "energy_above_hull_meV_per_atom": 46, "magnetic_order": "none"}, "notes_on_the_results": {"notes": ["Within 1.5 eV of the Fermi level the density of states, per eV and atom and averaged over about 0.1 eV, is highest (0.62) at +1.05 eV. Within 1.5 eV of the Fermi level it is lowest (0.33) at −0.20 eV."]}, "run_times": {"this_property": ["Our DFT code, r²SCAN single point with density of states, 2 runs (9 atoms, 288 k-points, 1,500-point k-mesh for the density of states): 28 s each on 16 vCPUs (AMD EPYC).", "Of these, the runs added for the analysis of the shells (methods run: r²SCAN) used 7.5 vCPU-minutes.", "Of these, the runs added for the analysis of the Fermi level (methods run: r²SCAN) used 7.5 vCPU-minutes.", "A calculation may also rest on runs that weren't added for it."]}}